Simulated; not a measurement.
{"formula": "BaHf(BO3)2", "space_group": "R-3c", "property": "point defect", "of": {"defect": "O vacancy"}, "method": {"name": "HSE06 supercell at one k-point, with the atoms held where r²SCAN left them after a search in PBEsol, and corrected for its size", "program": "VASP 6.6.1, with our DFT code for the band gap and the permittivities, and pydefect 0.10.1 for the correction", "known_error": "Seven anion vacancies' levels were 0.5 eV from measured ones on average."}, "notes": ["Only the nearest neighbours are listed, so longer bonds may be left out.", "The remaining notes are on the crystal's structure and ground state.", "The gap in r²SCAN is typically 20 to 30% too narrow, by our tests."], "caution": "Some of these results are doubtful; see the notes after them.", "structure": {"cell": {"a": 5.155, "c": 33.952}, "sites": [["Ba", "6a", 0, 0, 0.25], ["Hf", "6b", 0, 0, 0], ["B", "12c", 0, 0, 0.1312], ["O", "36f", 0.0334, 0.4593, 0.2971]], "relaxed_in": "r²SCAN", "starting_structure": "a measured one from the Crystallography Open Database"}, "values": {"host_band_gap_eV": 6.59, "stable_charges": [2, 0, -1, -2], "further_charges_may_be_stable": true, "transition_levels": [{"charges": "+2/0", "above_valence_band_eV": 3.73, "below_conduction_band_eV": 2.87}, {"charges": "0/-1", "above_valence_band_eV": 5.48, "below_conduction_band_eV": 1.11}, {"charges": "-1/-2", "above_valence_band_eV": 5.94, "below_conduction_band_eV": 0.65}]}, "ground_state": {"method": "r²SCAN", "program": "our DFT code", "energy_above_hull_meV_per_atom": 0, "magnetic_order": "none"}, "notes_on_the_results": {"notes": ["Charges from +2 to −4 were calculated, in a supercell of 80 atoms whose images lie 10.3 Å apart. There, at one mean-value k-point, away from Γ, VASP relaxed 15 defect structures with PBEsol, and then, with r²SCAN, the best at each charge that the defect held. A relaxation stops, often at its first step in the second functional, once it is predicted to gain under 4 meV more in the first or 8 meV in the second, and that gain is counted. One that runs out of steps may have up to 50 meV left. The size correction (after Kumagai and Oba) uses a static permittivity of 11.3 to 12.9 by axis. Of two sites it is on the one that is lowest at a charge of +2, by 0.02 eV in PBEsol. Its other charges were started only there, and on another site its levels may differ.", "VASP then ran HSE06 on seven of the defect's structures and on the perfect cell, with the atoms held. Those are the states that were stable in r²SCAN or might become so, and the hybrid hasn't tested any other charge. The valence-band top is the perfect cell's highest level, moved by r²SCAN's step from its k-point to the true top, and the gap of 6.6 eV is HSE06's by our DFT code. These values leave out spin–orbit coupling, which narrows the ground state's gap by 0.02 eV.", "The study in r²SCAN has these doubts. A charge more negative than −2 would be unusual for this defect, and isn't counted. Whether a charge more negative than −2 is stable isn't known, since that turns on an energy that this method can't give. The hybrid ran only on its structures, so a level beside a charge of −3 isn't settled here either.", "As the Fermi level rises through the gap, the defect's charge seems to go from +2 to 0, then −1, then −2, then −4. (+2/0) lies 3.73 eV above the valence-band top and 2.87 eV below the conduction-band bottom. It takes more than one electron at once (negative U), and there the charge +1 lies 0.55 eV higher. (0/−1) lies 5.48 eV above the valence-band top and 1.11 eV below the conduction-band bottom. (−1/−2) lies 5.94 eV above the valence-band top and 0.65 eV below the conduction-band bottom. (−2/−4) isn't settled, and came out 6.38 eV above the valence-band top and 0.21 eV below the conduction-band bottom. It takes more than one electron at once, but there the charge −3 lies 0.00 eV higher, so near that a negative U isn't shown.", "Counting from the valence-band top, the study from r²SCAN's energies, in the same gap, has (+2/0) at 3.60 eV; (0/−1) at 5.37 eV; (−1/−2) at 5.90 eV; (−2/−3) at 6.27 eV; (−3/−4) at 6.34 eV. Not all of that study's levels are settled.", "At a charge of +2, one B atom nearby moves 1.1 Å away from the site, and then has 3 O at 1.33 to 1.47 Å. At a charge of 0, its nearest B (at first 1.37 Å away) moves about 0.3 Å inwards. At a charge of −1, with one unpaired electron and 64% of the atoms' spin on one Hf and one B, its nearest B (at first 1.37 Å away) moves about 0.3 Å inwards. At a charge of −2, its nearest B (at first 1.37 Å away) moves about 0.3 Å inwards. At a charge of −4, its nearest B (at first 1.37 Å away) moves about 0.2 Å inwards.", "That near the conduction-band bottom, and at so high a charge, (−2/−4) may not lie in the gap at all, given the error of the correction for the cell's size. At a charge of −4 the defect has more electrons than its kind usually holds. The extra electrons may be trapped on the host's atoms beside it, and no run shows whether they would be lower if trapped far away.", "In the study in r²SCAN, the last electron at a charge of −2 is bound hardly more deeply, if at all, than one that traps itself in the perfect crystal, which gains 0.84 eV with its self-interaction avoided. So it may belong or pass to the host, and that charge may not be stable. HSE06 often makes so wide a gap too narrow, by a few tenths of an eV or, in the widest, by over 2 eV, so levels may lie further from one edge or both than is given, and one just inside the true gap may be missed.", "The remaining notes are on the crystal's structure and ground state.", "The crystal's relaxation began in space group R3c with 20 atoms in the primitive cell, and ended within 0.03 Å of the higher symmetry of space group R-3c."]}, "run_times": {"this_property": ["Our DFT code, r²SCAN single point, 2 runs (20 atoms): 16 s (49 k-points) and 29 s (196 k-points) on 4 vCPUs (Intel Xeon).", "Our DFT code, HSE06 single point with band energies (20 atoms, 25 k-points, bands at 1 k-point): 49 s on 16 vCPUs (AMD EPYC).", "Our DFT code, r²SCAN single point with band energies (20 atoms, 100 k-points, bands at 4 k-points): 16 s on 4 vCPUs (AMD EPYC).", "Our DFT code, r²SCAN DFPT Γ-point phonons, permittivity and Born charges with their ground state (20 atoms, 49 k-points, further k-points of its own for the field's response): 3.3 min on 4 vCPUs (Intel Xeon 6975P-C).", "pydefect, finite-size charge corrections, 25 runs: 2 to 3 s each on 4 vCPUs, summing to 53 s.", "Its runs, timed or not, include those on the perfect crystal, and the semilocal search for the defect's structures."]}}